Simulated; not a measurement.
{"formula": "Sr3Ta2O8", "space_group": "C2/c", "property": "large polarons", "method": {"name": "r²SCAN, by Fröhlich's model and Feynman's solution of it, from the band masses, the Born charges and the vibrations at Γ", "program": "dft", "known_error": "In our tests on six simple semiconductors and halides, the electrons' coupling lay within 20% of the value that follows from measurements in five (listed by Devreese, arXiv:cond-mat/0004497) and was half of it in CuCl (whose measured phonon we took from memory), and holes, edges of d or f bands and compounds of Pb, Bi or Po weren't tested."}, "notes": ["Spin–orbit coupling is left out. Where an edge is made of the levels of Ta, other than s levels, it can change that carrier's mass severalfold, and the other values change with the mass.", "Masses are in electron masses, at the polar phonons' energy from each band edge, and α is the Fröhlich coupling. The model leaves out short-range forces, which can trap a carrier whatever its α.", "Here k is in the reciprocal vectors of the cell that is given.", "The remaining notes are on the crystal's structure and ground state.", "In a wide-gap oxide of Ti, V, Nb, Ta, Mo or W, the gap in r²SCAN is typically 0 to 15% below the measured edge of absorption, by our tests."], "caution": "Some of these results are doubtful; see the notes after them.", "structure": {"cell": {"a": 9.884, "b": 9.082, "c": 9.61, "beta": 112.72}, "sites": [["Sr", "4e", 0, 0.2393, 0.25], ["Sr", "8f", 0.1845, 0.0534, 0.0027], ["Ta", "8f", 0.0668, 0.357, 0.6228], ["O", "8f", 0.0467, 0.4499, 0.4134], ["O", "8f", 0.0552, 0.1774, 0.5208], ["O", "8f", 0.1199, 0.2914, 0.8459], ["O", "8f", 0.2311, 0.0886, 0.297]], "relaxed_in": "r²SCAN", "starting_structure": "a calculated one from the Alexandria database"}, "values": {"electron_frohlich_coupling": 4.39, "electron_polaron_binding_meV": 298, "electron_polaron_mass_m_e": 9.7, "hole_frohlich_coupling": 8.58, "hole_polaron_binding_meV": null, "hole_polaron_mass_m_e": null, "mean_longitudinal_polar_phonon_meV": 64}, "ground_state": {"method": "r²SCAN", "program": "dft", "energy_above_hull_meV_per_atom": 68, "magnetic_order": "none"}, "notes_on_the_results": {"notes": ["ε∞ is 3.51 and ε₀ is 10.6, and 1/ε∞ − 1/ε₀, as a mean over directions, is 0.189. The longitudinal polar modes that screen most lie between 34 and 94 meV.", "Electrons, at a point near k = (0, 0.42, 0): the conductivity mass is 3.2, and α uses ⟨√m⟩² = 2.4. Summed over the polar modes, α is 4.39, and with a mean phonon of 64 meV the length √(ħ/2mω) is 5.0 Å. The polaron is bound by 298 meV, and its mass is 9.7. So heavy a carrier, with so short a length, may really be a small polaron, which this model doesn't describe.", "Holes, at Γ: the conductivity mass is 8.3, and α uses ⟨√m⟩² = 9.4. Summed over the polar modes, α is 8.58, and with a mean phonon of 64 meV the length √(ħ/2mω) is 2.5 Å. The polaron is bound by 686 meV, and its mass is 840. With the band's anisotropy, the coupling adds to the polaron's mass, to first order, as α = 12.43 would in a round band. By direction and band, the masses run from about 2.7 to 90 or more, so one mass stands for them only roughly. The polaron's binding and mass count as no value, since so strongly coupled a carrier may well trap itself and hop, which a large polaron's model doesn't describe. Many carriers would lie further from the edge than the band was followed, so the conductivity mass and the polaron's mass are rough.", "Each band within 0.12 eV of an edge is calculated out to 0.4 Å⁻¹ from it, and interpolated smoothly between the calculated directions. The conductivity mass is from the carriers' mean squared speed in those bands, by Boltzmann's weights. Their kT is set to two fifths of the phonons' energy, so that a parabolic band's current would be carried at that energy.", "For the coupling and the range of masses, a band is taken as a parabola in each direction, which understates α and the polaron's mass where it flattens further out. Where it doesn't reach the phonons' energy, the parabola is fitted where it comes nearest to that, and is rough. In the coupling, a split-off band counts by its Boltzmann factor at 300 K, or is left out if it's over 0.04 eV away and flat in some direction. A polaron's mass is the conductivity mass times the factor that Feynman's whole solution gives for the ellipsoid that best fits its band."]}, "run_times": {"this_property": ["r²SCAN DFPT Γ-point phonons, permittivity and Born charges with their ground state (26 atoms, 30 k-points, further k-points of its own for the field's response): 79 s on 16 vCPUs (AMD EPYC).", "r²SCAN single point with band energies, 2 runs (26 atoms, 30 k-points): 24 s (bands at 105 k-points) and 35 s (bands at 197 k-points) on 16 vCPUs (AMD EPYC).", "r²SCAN single point with band energies (26 atoms, 30 k-points, bands at 1 k-point): 14 s on 4 vCPUs (AMD EPYC).", "Together these used 38 vCPU-minutes."]}}